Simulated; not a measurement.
{"formula": "BiTeI", "space_group": "P3m1", "property": "an insulator's gap by self-consistent GW, the same whatever the starting functional", "method": {"name": "QSGW, starting from the crystal as relaxed in r²SCAN+rVV10", "program": "VASP 6.6.1; our DFT code", "as_run": ["QSGW, by VASP on top of our DFT code's G₀W₀, on the structure that r²SCAN+rVV10 relaxed in our DFT code, without spin–orbit coupling or phonons. Starting from HSE06, the levels and orbitals are iterated in both G and the screening."], "by_quantity": ["band gap, least direct gap: QSGW"], "in_general": "Quasiparticle self-consistent GW iterates the levels and orbitals until they reproduce themselves, so it doesn't depend on the starting functional. Its screening lacks the attraction between electrons and holes and is too weak, so its gaps were 0.55 eV wider than measured ones on average over 154 crystals (Großmann and colleagues, 2025). Spin–orbit coupling and phonons, which both narrow gaps, are left out. Our DFT code calculates the first step and VASP the further cycles. Our own scripts extrapolate the first step in plane waves and k-points, add the cycles' change, corrected for their coarse mesh, and interpolate onto denser bands.", "caveats": ["It is sometimes given in P3, a subgroup of this structure's P3m1."]}, "notes": ["QSGW, by VASP on top of our DFT code's G₀W₀, on the structure that r²SCAN+rVV10 relaxed in our DFT code, without spin–orbit coupling or phonons. Starting from HSE06, the levels and orbitals are iterated in both G and the screening.", "Spin–orbit coupling on Bi, I and Te can narrow the gap by tenths of an eV or more where their p or d states form a band edge, above all a degenerate one."], "values": {"band_gap_by_QSGW_in_eV": 2.02, "least_direct_gap_by_QSGW_in_eV": 2.06}, "structure": {"cell": {"a": 4.357, "c": 7.012}, "sites": [["Bi", "1a", 0, 0, 0], ["Te", "1b", "1/3", "2/3", 0.2426], ["I", "1c", "2/3", "1/3", 0.7005]], "relaxed_in": "r²SCAN+rVV10", "starting_structure": "a calculated one from the Materials Project"}, "notes_on_the_results": {"notes": ["Band gap by QSGW: 2.02 eV, indirect, from a point near k = (0.04, 0.02, 0.48) to A. At their nearest, the two edges' k-points lie 0.10 Å⁻¹ apart. The least direct gap is 2.06 eV, at A. Here k is in the reciprocal axes of the conventional cell.", "Between the two edge states HSE06 gives a gap of 1.70 eV, one step of GW from it gives 1.93 and QSGW gives 2.02."], "on_the_method": {"caveats": ["The numerical error is about ±0.08 eV, its largest part from the first step's extrapolations."], "uncertainty_of_the_calculation": {"band gap": "0.08 eV"}}}, "run_times": {"this_calculation": ["Our DFT code, G₀W₀@HSE06 quasiparticle energies with their ground state (3 atoms, 72 k-points, 286 bands, 100 eV screening cutoff): 11 min on 4 vCPUs (Intel Xeon).", "Our DFT code, G₀W₀@HSE06 quasiparticle energies with their ground state (3 atoms, 144 k-points, 286 bands, 100 eV screening cutoff): 16 min on 16 vCPUs (Intel Xeon).", "Our DFT code, G₀W₀@r²SCAN quasiparticle energies with their ground state, 4 runs (3 atoms, 2×2×2 k-mesh): from 27 s (286 bands, 100 eV screening cutoff) to 8.0 min (1,126 bands, 260 eV screening cutoff) on 4 vCPUs (Intel Xeon), summing to 11 min.", "Our DFT code, r²SCAN+rVV10 single point with band energies, 2 runs (3 atoms, 108 k-points): 8 s (bands at 4 k-points) and 18 s (bands at 26 k-points) on 4 vCPUs (Intel Xeon)."]}}